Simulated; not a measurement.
{"formula": "Cs3RbK2H6", "space_group": "C2/m", "property": "effective masses", "method": {"name": "r²SCAN+rVV10 without spin–orbit coupling or phonons, as the bare bands' conductivity masses, averaged over each edge's carriers at 300 K", "program": "The DFT code and BoltzTraP2 26.3.1", "known_error": "In our tests against HSE06 with spin–orbit coupling, r²SCAN's mean masses were 8% off for the electrons of 12 semiconductors and 13% off for the holes of nine, which were mostly too light."}, "notes": ["A carrier's mass is the harmonic mean over directions.", "The distance to the next band is the least at one k-point, among the states within 0.1 eV of the edge.", "Coordinates of k are in the reciprocal axes of the conventional cell.", "The remaining notes are on the crystal's structure and ground state.", "The gap in r²SCAN+rVV10 is typically 20 to 30% too narrow, by our tests."], "values": {"electron_mass_mₑ": 0.52, "electron_masses_by_direction_mₑ": {"at 18° from [10−1]": 0.72, "across that direction": 0.46}, "electron_density_of_states_mass_mₑ": 1.1, "effective_density_of_conduction_states_at_300_K_per_cm3": 2.8e+19, "conduction_bottom_at": "zone-boundary point k = (1, 0, 0)", "distance_to_the_next_conduction_band_eV": 0.36, "hole_mass_mₑ": 0.98, "hole_masses_by_direction_mₑ": {"at 25° from [10−1]": 0.63, "along b": 1.2, "at 17° from [101]": 1.5}, "hole_density_of_states_mass_mₑ": 1.1, "effective_density_of_valence_states_at_300_K_per_cm3": 3e+19, "valence_top_at": "Γ", "distance_to_the_next_valence_band_eV": 0.06}, "structure": {"cell": {"a": 18.596, "b": 4.215, "c": 8.563, "beta": 104.41}, "sites": [["Cs", "2a", 0, 0, 0], ["Cs", "4i", 0.334, 0, 0.6684], ["Rb", "2c", 0, 0, 0.5], ["K", "4i", 0.332, 0, 0.164], ["H", "4i", 0.1645, 0, 0.6015], ["H", "4i", 0.1732, 0, 0.068], ["H", "4i", 0.4922, 0, 0.2561]], "relaxed_in": "r²SCAN+rVV10", "starting_structure": "a calculated one from the Alexandria database"}, "ground_state": {"method": "r²SCAN+rVV10", "program": "dft", "energy_above_hull_meV_per_atom": 16, "magnetic_order": "none"}, "run_times": {"this_property": ["r²SCAN+rVV10 single point with band energies, 6 runs (12 atoms, 36 k-points): from 5 s (bands at 263 k-points) to 21 s (bands at 320 k-points) on 16 vCPUs, summing to 67 s.", "BoltzTraP2, band interpolation and Boltzmann transport (12 atoms, 5 bands, 697 irreducible k-points): 21 s on 4 vCPUs (AMD EPYC).", "Together these used 19 vCPU-minutes."]}}